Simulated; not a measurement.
{"formula": "YScO3", "space_group": "Pnma", "property": "relaxed structure and formation energy", "method": {"name": "r²SCAN", "program": "dft", "known_error": "On oxides and halides in our tests, it missed measured formation enthalpies by 0.07 eV per atom and volumes by 1% on average. Its competing phases and elements may have used one too. Put on one zero, their energies agreed within 0.13 meV per atom in nine of ten, but about one magnetic run in fifty ended in another state."}, "notes": ["A learned potential took the relaxation's first steps, and DFT finished it. No distortion of lower symmetry was looked for, except any that an order of spins or orbitals brings, so the crystal may be unstable against one.", "The hull is built from a list of measured and predicted phases of these elements, in the same method. Most of those were relaxed by a learned potential and then loosely by DFT, which in a few left the potential's cell as it was.", "In our tests the cohesive energies of 22 transition metals missed by 0.4 eV per atom on average, and a compound carries its elements' errors in proportion.", "A label such as O1 counts that element's sites, in the structure's order.", "The formation energy is relative to hcp Y (ferromagnetic in r²SCAN, unlike the real metal; the moments lower that metal by about 40 meV per Y atom), hcp Sc (ferromagnetic in r²SCAN, unlike the real metal; the moments lower that metal by about 40 meV per Sc atom) and O₂ molecules.", "The gap in r²SCAN is typically 20 to 30% too narrow, by our tests."], "values": {"formation_energy_eV_per_atom": -3.852, "energy_above_hull_meV_per_atom": 15, "cohesive_energy_eV_per_atom": 7.19, "band_gap_eV": 5.06, "gap_is_direct": true, "least_direct_gap_eV": 5.06, "density_g_per_cm3": 4.93, "volume_Å3_per_atom": 12.25, "magnetic_order": "none", "dimensions_of_bonding": 3, "is_polar": false, "nearest_neighbours_Å": {"Sc–O": 2.08, "Y–O": 2.22}, "neighbours": {"Y": "8 O (6 at 2.22 to 2.54 and 2 at 2.86 Å) [1 more O at 3.37 Å]", "Sc": "6 O (2 at 2.08, 2 at 2.10 and 2 at 2.12 Å) [ScO₆ octahedron, angles 87 to 93°]", "O1": "2 Sc at 2.12 Å and 2 Y at 2.22 and 2.32 Å", "O2": "2 Sc at 2.08 and 2.10 Å and 3 Y (1 at 2.26, 1 at 2.54 and 1 at 2.86 Å)"}, "shortest_distances_of_other_pairs_Å": {"Y–Sc": 3.19, "Y–Y": 3.79, "Sc–Sc": 3.94}, "lowest_mixture_of_other_formulas": [{"formula": "Y3ScO6", "space_group": "R-3", "share_of_atoms": 0.667, "formation_energy_eV_per_atom": -3.873, "structure_is_by_analogy": true}, {"formula": "Sc2O3", "space_group": "Ia-3", "share_of_atoms": 0.333, "formation_energy_eV_per_atom": -3.857, "structure_is_from": "the Materials Project"}], "energy_above_that_mixture_meV_per_atom": 15}, "measured": ["Measured on YScO3 (amorphous): band gap 6.0 eV (film).", "Measured on YScO3 (phase not stated): band gap 5.8 eV (film, co-sputtered on Ge).", "Measured: density 4.931 g/cm³ (perovskite, from unit-cell volume)."], "structure": {"cell": {"a": 5.712, "b": 7.911, "c": 5.421}, "sites": [["Y", "4c", 0.0631, 0.25, 0.4803], ["Sc", "4a", 0, 0, 0], ["O", "4c", 0.4433, 0.25, 0.6292], ["O", "8d", 0.1939, 0.5677, 0.691]], "relaxed_in": "r²SCAN", "before_relaxation": {"source": "a calculated one from the Materials Project", "space_group": "Pnma", "cell": {"a": 5.762, "b": 7.996, "c": 5.468}, "sites": [["Y", "4c", 0.0626, 0.25, 0.4803], ["Sc", "4a", 0, 0, 0], ["O", "4c", 0.4438, 0.25, 0.6289], ["O", "8d", 0.1919, 0.566, 0.6901]]}}, "notes_on_the_results": {"notes": ["Through its 8 O, Y shares faces with 2 Sc, edges with 4 Y and 4 Sc, and corners with 6 Y and 2 Sc. Through its 6 O, Sc shares faces with 2 Y, edges with 4 Y, and corners with 2 Y and 6 Sc (Sc–O–Sc 137 to 141°).", "Another structure of this formula, one from the Materials Project in space group P6_3cm, lies 9 meV per atom above the crystal.", "The relaxed crystal is itself among the listed phases, one from the Materials Project, and the Materials Project or the COD lists a sample in its space group.", "No moments survive from a start with parallel spins.", "The band gap is direct, at Γ."]}, "run_times": {"relaxation_and_ground_state": ["r²SCAN single point, 2 runs (20 atoms): 14 s (36 k-points, spin-polarised) and 15 s (150 k-points) on 4 vCPUs (AMD EPYC).", "r²SCAN relaxation (20 atoms, 36 k-points, 4 steps): 13 s on 4 vCPUs (AMD EPYC).", "r²SCAN single point with band energies (20 atoms, 36 k-points, bands at 70 k-points): 9 s on 16 vCPUs (AMD EPYC).", "r²SCAN single point with band energies (20 atoms, 36 k-points, bands at 4 k-points): 10 s on 4 vCPUs (AMD EPYC).", "Together these used 5.9 vCPU-minutes."]}}